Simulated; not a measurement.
{"formula": "Zr2Co2Ag", "space_group": "P4/mbm", "property": "optical response and colour of a metal", "method": {"name": "r²SCAN", "program": "dft", "known_error": "In our tests on 21 metals, its reflectance near 633 nm missed the measured one by 4 percentage points in the median, but by 19 to 28 in copper, TiN and AuAl₂, and in an earlier test by 38 in VN."}, "notes": ["The spectrum is that of independent particles, without local fields or spin–orbit coupling. The free electrons' damping isn't calculated, but taken as 0.1 eV. The transitions between bands are smeared by 0.1 eV, and their lifetimes, which would smooth peaks and dips, are left out.", "A reflectance is a flat surface's at normal incidence, and the colour is that of its mirror reflection in daylight. They and ε are means over polarisations. The film is free-standing and has that mean ε, and the sunlight is AM1.5G. The sphere is far smaller than the wavelength, and a value for a range is a mean over photon energy.", "r²SCAN puts the filled d bands of Ag too high, so any transitions from them begin too low, in a true metal by some tenths of an eV. These are the figures of the magnetic order that is given, and can change much with that order. The plasma energy and colour can be far off if the moments are false.", "The lowest plasmon is taken as the first energy at which ε₁ rises through zero with an ε₂ under 2, or under 5 if that zero is sharp. The strongest peak of energy loss can lie far higher. Over 8 eV ε₁ often grazes zero, so the plasmon can be many eV wide, and another zero could have counted. Its energy hasn't been tested against measurement.", "The remaining notes are on the crystal's structure and ground state.", "r²SCAN puts the magnetic metals Cr, Fe and Co too low in energy beside many of their compounds, so one that has been made can seem unstable, most of all where that element is among its competing phases.", "r²SCAN can give a metal moments that are too large, or that the real one lacks, and can choose the wrong order."], "structure": {"cell": {"a": 7.129, "c": 3.283}, "sites": [["Zr", "4g", 0.1751, 0.6751, 0], ["Co", "4h", 0.3808, 0.8808, 0.5], ["Ag", "2b", 0, 0, 0.5]], "relaxed_in": "r²SCAN", "starting_structure": "a calculated one from the Alexandria database"}, "values": {"unscreened_plasma_energy_of_free_electrons_eV": 2.92, "least_unscreened_plasma_energy_over_polarisations_eV": 2.75, "polarisation_of_plasmon_and_onset": "none, as they are those of the mean ε", "lowest_plasmon_eV": 13.69, "interband_onset_eV": null, "reflectance_percent": {"450 nm": 56, "550 nm": 55, "633 nm": 56, "650 nm": 56}, "permittivity_at_633_nm": {"ε1": 2.5, "ε2": 25}, "interband_ε2": {"0.5 eV": 54, "0.75 eV": 40, "1 eV": 32, "1.25 eV": 28, "1.5 eV": 31, "2 eV": 25, "3 eV": 16, "5 eV": 6.8}, "colour_CIELAB": {"L*": 79, "a*": 1, "b*": 0, "C*": 1}, "sunlight_absorbed_by_an_opaque_piece_percent": 43, "daylight_through_a_10_nm_film_percent": 19, "width_of_hyperbolic_range_eV": 0.0, "absorption_of_a_small_sphere_in_water_um2_per_um3": {"400 to 700 nm": 13, "700 to 1350 nm": 4.3}, "mean_interband_ε2_from_800_to_2500_nm": 36}, "ground_state": {"method": "r²SCAN", "program": "dft", "energy_above_hull_meV_per_atom": 94, "magnetic_order": "antiferromagnetic"}, "notes_on_the_results": {"notes": ["The free electrons' plasma energy is 2.92 eV (3.0 across c and 2.8 along c). The mean ε₁ first rises through zero at 0.80 eV, but with an ε₂ of 38 that is too damped to count as a plasmon. The lowest zero that is sharp, or has little loss, is the plasmon at 13.69 eV.", "The mean ε₂ of the transitions between bands is already over 1 at 0.3 eV, the lowest energy that is looked at, so no onset is given. A clear window, in which it stays under 1 just above the plasmon, is looked for only where the plasmon lies under 5 eV.", "The absorption of a small sphere of it in water has no strong, clear peak between 0.5 and 5 eV, but rises to 71 μm² per μm³ by 5 eV. The sphere's plasmon needs ε₁ near −3.5 and a small ε₂.", "From 0.61 eV to 0.92 eV, ε₁ is negative for one polarisation and positive for another, and that is the widest of several such stretches. But to count as hyperbolic it has to be larger in size than ε₂ in both, and no such range is 0.05 eV wide. Within that stretch it comes nearest at 0.76 eV, where ε is −7.6 + 46i across c and 10 + 33i along c."]}, "run_times": {"this_property": ["r²SCAN single point with independent-particle optics (10 atoms, 500 k-points, 169 bands, k·p interpolation between the k-points, spin-polarised): 80 s on 16 vCPUs (AMD EPYC)."]}}